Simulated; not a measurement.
{"formula": "Rb3Li2VF9", "space_group": "C2/m", "property": "Bader charges", "method": {"name": "r²SCAN+U (U = 1 eV on V), with Bader's analysis of the density", "program": "our DFT code", "known_error": "In our tests on over 100 crystals, our DFT code's and VASP's mean charges of an element differed by 0.01 e in the median, and by about 0.3 e at most, in perchlorates, where our DFT code's match a calculation with all the electrons."}, "notes": ["Sites are numbered by element in the order of the structure's list, and are given only where an element's atoms differ by 0.05 e or more.", "A Bader charge is not an oxidation state: in a salt it's usually smaller, and in an alloy it also counts how the atoms share the space.", "Our own script averages the atoms' charges, and gives any maximum of the density on a bond between two like atoms of a non-metal or metalloid to those atoms.", "The remaining notes are on the crystal's structure and ground state.", "In our tests on five chlorides and bromides, the gap in r²SCAN with a U was up to 1.5 eV too narrow. We have tested no fluoride, whose gap may be several eV too narrow.", "r²SCAN+U can choose the wrong magnetic order, or give one to a crystal that really has none.", "A U can give moments to a compound with one d electron that really has none, as it does the metal SrVO₃, and VO₂, whose ions really pair.", "With a U, an order of the d orbitals can distort a crystal far more than it really does."], "caution": "The crystal's structure or ground state is in some doubt; see the notes after the results.", "structure": {"cell": {"a": 10.197, "b": 5.862, "c": 7.415, "beta": 90.76}, "sites": [["Rb", "2a", 0, 0, 0], ["Rb", "4i", 0.3317, 0, 0.6872], ["Li", "4i", 0.3339, 0, 0.0947], ["V", "2c", 0, 0, 0.5], ["F", "2b", 0, 0.5, 0], ["F", "4e", 0.25, 0.25, 0], ["F", "4i", 0.15, 0, 0.3579], ["F", "8j", 0.0728, 0.2257, 0.6421]], "relaxed_in": "r²SCAN+U (U = 1 eV on V)", "starting_structure": "a calculated one from the Alexandria database"}, "values": {"mean_charges_e": {"Rb": 0.91, "Li": 0.92, "V": 2.42, "F": -0.78}, "charges_of_unlike_sites_e": {"F1": -0.89, "F2": -0.89, "F3": -0.73, "F4": -0.71}, "mean_basin_volumes_Å3": {"Rb": 23.3, "Li": 3.4, "V": 6.4, "F": 15.4}}, "ground_state": {"method": "r²SCAN+U", "program": "our DFT code", "energy_above_hull_meV_per_atom": 21, "magnetic_order": "ferromagnetic", "kind_of_order_is_decided_in_this_method": false}, "notes_on_the_results": {"notes": ["The remaining notes are on the crystal's structure and ground state.", "The crystal's relaxation began in space group P-3m1 with 15 atoms in the primitive cell, and didn't keep that symmetry.", "The magnetic order is undecided, since the lowest states are too close to rank with confidence."]}, "run_times": {"this_property": ["Our DFT code, r²SCAN+U single point with Bader charges (15 atoms, 196 k-points, spin-polarised): 48 s on 16 vCPUs (Intel Xeon)."]}}